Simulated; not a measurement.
{"material": "amorphous SiO₂/largely crystalline HfO₂ with an oxide layer of 50% Ba and 50% Sc", "family": "dipole layers between amorphous silica and largely crystalline hafnia", "design": {"dopant": "Sc", "codopant": "Ba", "share": 50}, "added_cations_1e14_per_cm2": {"Ba": 3.63, "Sc": 3.63}, "method": "Learned potentials made this structure. NEP89 quenched the two films, and PET-MAD relaxed them, and then, with every mass set to 25 u, melted the middle of the stack at 5000 K, held it at 3200 K for 4.5 ps, cooled it to 1400 K in 9 ps and then to 100 K, and relaxed it. r²SCAN at 500 eV (PAW, Γ point, dipole correction) then relaxed it for up to 12 steps, towards 0.12 eV/Å. Atoms tagged 0 stayed where the potentials put them, and those tagged 2 moved as one body. The undoped stacks' and crystalline oxides' values were calculated beforehand in the DFT code, with the same PAW files. A threshold shift is the vacuum step of a blank, which is the same stack with a layer of HfO₂, less this stack's.", "check_against_measurements": "This method missed its check: for six elements, differences between mean shifts were 0.32 V off, where 0.25 was allowed and predicting no change gives 0.44. That supports a large change's direction, and not its size. The other quantities are unchecked. No measured shift was compared for Ba. Measured with Sc alone, in other stacks: −0.05 V for a whole film of its oxide, with fixed charge taken out (Adachi et al., ECS Transactions 11(4), 157, 2007).", "limits": "There is no silicon channel, gate metal or fixed charge, and the layer was put at the interface by hand. The potentials have no explicit long-range electrostatics. PET-MAD's energies favour large dipoles more than r²SCAN's do, so it probably exaggerates differences between layers. The slab's free faces can set its gap. The melt's height is fixed by an assumed volume for each oxide, which the added thickness mostly repeats.", "note": "This is one small glass. Its step scatters from glass to glass by 0.6 to 1.2 V, depending on the layer, so only the mean of many is a prediction. A state's shares are as the DFT code divides it among the atoms, and another division would give other shares.", "zero_of_the_shifts": "The blank only adds HfO₂ to HfO₂, which should shift nothing, yet its vacuum step lies 0.26 ± 0.05 V from that of the stack with no layer, for an unknown cause. So the zero of these shifts is unsure by about that much, and those from the blank were mostly more negative than the measured ones.", "threshold_shift_of_all_cells_V": {"mean": -0.88, "standard_error": 0.081, "cells": 128, "mean_from_the_stack_with_no_layer": -0.615}, "r2SCAN": {"vacuum_step_hafnia_less_silica_eV": -0.13, "slab_gap_eV": 4.362, "highest_filled_state_shares": {"O": 0.95, "Si": 0.0, "Hf": 0.04, "Ba": 0.01, "Sc": 0.01}, "lowest_empty_state_shares": {"O": 0.67, "Si": 0.22, "Hf": 0.02, "Ba": 0.04, "Sc": 0.05}, "threshold_shift_V": -1.514, "largest_force_left_eV_per_angstrom": 0.098, "dopants": {"Ba": {"effective_coordination_number": 5.59, "oxygen_bond_angstrom": 2.737, "share_of_its_oxygens_on_Si": 0.48, "share_of_its_oxygens_on_Hf": 0.48}, "Sc": {"effective_coordination_number": 4.59, "oxygen_bond_angstrom": 2.079, "share_of_its_oxygens_on_Si": 0.31, "share_of_its_oxygens_on_Hf": 0.69}}, "Si_O_Si_bridges": 44, "oxygens_on_one_Si": 8, "O_O_bonds": 0}, "structure_from_the_learned_potentials": {"cell_angstrom": [10.5, 10.5, 29.0], "elements": "O O O O O O Si Si Si O O O Si O Si Si Si Si O O O O O Si O O O Si O O Si O O O Si O O O Si O O Si O O O O O Si Si O Si O O O O O Si O O Si O Si O Si Si Si O O Si O O O O Hf Hf O Hf Hf O O Hf O O O Hf O O O O O O O Hf O Hf O O O O O Hf Hf O O O Hf Hf Hf O Hf O Hf O O O Hf O Hf O O O O O Hf O O O O O Hf O O Hf O Hf O O O Hf O O Hf Hf O Ba O O Sc Sc O Ba Ba O O O Sc O Ba Sc O O O", "tags": "110011000000110100011000011101011011011011000001000010111000010101010111122221121222212121222121212221222112111121121212212111122212111111112212111111111111111111", "positions_angstrom": [[1.101, 5.978, 11.867], [3.252, 5.197, 10.655], [2.245, 6.961, 5.95], [9.739, 0.756, 5.163], [0.123, 1.301, 10.719], [6.604, 10.08, 10.357], [4.377, 3.445, 6.731], [8.325, 4.834, 6.511], [2.793, 5.748, 6.878], [3.972, 4.904, 6.099], [1.731, 2.239, 8.801], [9.006, 8.667, 5.491], [8.053, 4.571, 13.454], [5.526, 8.264, 12.549], [6.05, 4.673, 8.739], [7.543, 0.272, 11.507], [5.438, 9.182, 6.567], [8.047, 7.608, 6.288], [8.058, 1.578, 6.934], [2.53, 2.162, 11.236], [3.798, 7.73, 10.604], [2.16, 9.079, 7.7], [0.265, 2.458, 6.74], [9.608, 6.411, 8.522], [4.755, 3.789, 8.291], [7.018, 3.999, 9.851], [3.529, 6.491, 12.913], [0.02, 10.243, 11.124], [3.973, 8.956, 5.892], [6.826, 3.995, 12.508], [6.451, 1.424, 6.811], [7.678, 1.855, 11.203], [2.479, 4.16, 13.24], [10.213, 9.863, 7.37], [10.38, 5.145, 11.221], [0.473, 3.824, 10.528], [1.187, 9.284, 5.292], [5.518, 6.039, 9.472], [4.011, 1.532, 11.349], [9.506, 5.06, 7.624], [9.543, 6.052, 10.099], [2.61, 5.338, 12.198], [5.422, 9.258, 8.21], [1.712, 4.614, 7.35], [3.032, 2.526, 6.617], [6.487, 8.022, 6.161], [5.645, 2.652, 6.099], [3.907, 6.367, 9.715], [9.346, 2.083, 6.073], [3.34, 6.514, 8.19], [2.411, 8.58, 6.164], [6.914, 4.845, 7.358], [0.641, 9.889, 12.537], [8.411, 7.38, 7.897], [0.583, 9.389, 9.862], [7.074, 10.484, 13.002], [1.23, 2.397, 10.329], [0.404, 7.352, 8.293], [8.251, 6.157, 5.574], [1.647, 2.975, 7.372], [6.047, 0.08, 6.008], [3.996, 7.904, 12.244], [5.942, 1.275, 8.344], [6.656, 3.112, 11.17], [10.173, 9.781, 5.749], [5.48, 0.004, 9.262], [8.738, 3.546, 5.59], [4.18, 0.407, 10.145], [0.667, 8.96, 8.314], [5.12, 2.682, 11.023], [3.234, 9.05, 13.076], [8.402, 8.701, 15.57], [3.856, 8.612, 17.717], [2.062, 4.422, 22.305], [9.059, 4.416, 22.311], [0.31, 0.28, 22.013], [0.315, 7.005, 23.406], [0.206, 3.02, 19.668], [5.264, 8.606, 15.432], [7.313, 5.531, 22.026], [7.298, 8.633, 19.497], [7.313, 0.282, 22.02], [5.564, 5.862, 23.837], [0.294, 3.002, 21.822], [3.811, 1.752, 23.406], [5.573, 6.12, 16.568], [2.06, 0.612, 23.823], [9.027, 4.386, 20.196], [5.559, 3.05, 23.79], [2.152, 9.565, 20.212], [2.07, 8.305, 23.769], [3.829, 8.254, 21.818], [0.306, 1.754, 23.405], [4.111, 6.357, 19.205], [3.82, 7.007, 23.405], [2.559, 5.836, 16.674], [9.066, 8.302, 23.783], [5.464, 9.151, 20.154], [2.066, 5.865, 23.829], [2.054, 3.052, 23.772], [5.565, 9.667, 22.301], [0.342, 8.702, 19.627], [9.062, 0.607, 23.831], [3.815, 0.282, 22.011], [5.57, 8.304, 23.781], [7.322, 2.83, 19.728], [1.572, 9.5, 14.292], [5.565, 4.416, 22.314], [2.956, 10.356, 15.564], [3.759, 2.391, 19.411], [9.085, 1.956, 19.227], [8.908, 5.609, 18.384], [5.557, 0.607, 23.829], [8.861, 6.109, 16.464], [0.295, 4.611, 18.253], [7.309, 1.753, 23.413], [5.758, 4.278, 20.228], [9.061, 9.666, 22.304], [1.038, 7.835, 15.151], [9.068, 5.86, 23.835], [3.819, 3.003, 21.825], [0.572, 9.695, 17.932], [3.817, 5.529, 22.021], [1.748, 0.746, 17.047], [7.114, 6.683, 18.981], [3.761, 0.995, 17.812], [0.276, 10.408, 15.544], [9.053, 3.05, 23.789], [7.307, 3.0, 21.828], [2.063, 9.671, 22.298], [9.008, 9.491, 20.199], [0.312, 5.528, 22.02], [3.623, 8.256, 19.7], [1.558, 2.431, 16.126], [5.639, 5.247, 18.46], [2.107, 4.08, 20.177], [3.96, 3.915, 18.168], [9.596, 7.52, 18.542], [5.088, 10.128, 16.943], [5.673, 1.75, 19.498], [0.309, 8.253, 21.82], [7.318, 7.007, 23.412], [2.301, 5.398, 18.591], [7.319, 8.251, 21.823], [3.862, 2.755, 14.985], [6.801, 9.631, 17.861], [4.282, 1.052, 12.848], [3.947, 7.227, 16.242], [7.277, 7.09, 15.611], [7.359, 4.124, 18.106], [0.529, 4.703, 15.252], [8.338, 0.969, 15.305], [7.539, 6.053, 13.9], [8.628, 3.54, 14.501], [5.693, 0.769, 15.426], [10.109, 8.452, 16.462], [9.262, 4.942, 12.351], [7.564, 7.419, 11.562], [5.2, 9.99, 13.818], [1.679, 1.806, 18.982], [1.728, 7.157, 19.389], [8.915, 9.926, 11.226]]}, "structure_after_r2SCAN": {"cell_angstrom": [10.5, 10.5, 29.0], "elements": "O O O O O O Si Si Si O O O Si O Si Si Si Si O O O O O Si O O O Si O O Si O O O Si O O O Si O O Si O O O O O Si Si O Si O O O O O Si O O Si O Si O Si Si Si O O Si O O O O Hf Hf O Hf Hf O O Hf O O O Hf O O O O O O O Hf O Hf O O O O O Hf Hf O O O Hf Hf Hf O Hf O Hf O O O Hf O Hf O O O O O Hf O O O O O Hf O O Hf O Hf O O O Hf O O Hf Hf O Ba O O Sc Sc O Ba Ba O O O Sc O Ba Sc O O O", "tags": "110011000000110100011000011101011011011011000001000010111000010101010111122221121222212121222121212221222112111121121212212111122212111111112212111111111111111111", "positions_angstrom": [[1.076, 5.983, 11.875], [3.248, 5.229, 10.646], [2.245, 6.961, 5.95], [9.739, 0.756, 5.163], [0.092, 1.348, 10.678], [6.556, 10.086, 10.352], [4.377, 3.445, 6.731], [8.325, 4.834, 6.511], [2.793, 5.748, 6.878], [3.972, 4.904, 6.099], [1.731, 2.239, 8.801], [9.006, 8.667, 5.491], [7.988, 4.533, 13.388], [5.558, 8.24, 12.452], [6.05, 4.673, 8.739], [7.542, 0.282, 11.448], [5.438, 9.182, 6.567], [8.047, 7.608, 6.288], [8.058, 1.578, 6.934], [2.51, 2.17, 11.238], [3.791, 7.76, 10.528], [2.16, 9.079, 7.7], [0.265, 2.458, 6.74], [9.608, 6.411, 8.522], [4.755, 3.789, 8.291], [7.05, 3.994, 9.807], [3.497, 6.575, 12.883], [0.0, 10.286, 11.057], [3.973, 8.956, 5.892], [6.766, 3.953, 12.451], [6.451, 1.424, 6.811], [7.665, 1.855, 11.132], [2.522, 4.184, 13.193], [10.213, 9.863, 7.37], [10.37, 5.14, 11.209], [0.494, 3.857, 10.481], [1.187, 9.284, 5.292], [5.523, 6.036, 9.462], [4.006, 1.564, 11.292], [9.506, 5.06, 7.624], [9.543, 6.062, 10.096], [2.612, 5.383, 12.183], [5.422, 9.258, 8.21], [1.712, 4.614, 7.35], [3.032, 2.526, 6.617], [6.487, 8.022, 6.161], [5.645, 2.652, 6.099], [3.921, 6.376, 9.699], [9.346, 2.083, 6.073], [3.34, 6.514, 8.19], [2.411, 8.58, 6.164], [6.914, 4.845, 7.358], [0.62, 9.908, 12.447], [8.411, 7.38, 7.897], [0.609, 9.414, 9.838], [7.13, 10.463, 12.947], [1.227, 2.419, 10.32], [0.404, 7.352, 8.293], [8.251, 6.157, 5.574], [1.647, 2.975, 7.372], [6.047, 0.08, 6.008], [4.022, 7.945, 12.15], [5.942, 1.275, 8.344], [6.634, 3.098, 11.102], [10.173, 9.781, 5.749], [5.45, 0.009, 9.253], [8.738, 3.546, 5.59], [4.13, 0.421, 10.096], [0.667, 8.96, 8.314], [5.099, 2.703, 10.879], [3.282, 9.151, 12.891], [8.437, 8.635, 15.246], [3.799, 8.505, 17.403], [2.034, 4.297, 21.96], [9.031, 4.291, 21.966], [0.282, 0.156, 21.668], [0.287, 6.88, 23.061], [0.183, 2.936, 19.33], [5.295, 8.574, 15.236], [7.285, 5.406, 21.681], [7.305, 8.491, 19.196], [7.285, 0.157, 21.675], [5.536, 5.737, 23.492], [0.266, 2.877, 21.477], [3.783, 1.628, 23.061], [5.471, 6.05, 16.244], [2.032, 0.488, 23.478], [8.988, 4.279, 19.857], [5.531, 2.925, 23.445], [2.133, 9.436, 19.879], [2.042, 8.18, 23.424], [3.801, 8.13, 21.472], [0.278, 1.629, 23.06], [4.081, 6.22, 18.91], [3.792, 6.883, 23.06], [2.564, 5.708, 16.347], [9.038, 8.178, 23.438], [5.441, 9.032, 19.79], [2.038, 5.741, 23.484], [2.025, 2.927, 23.427], [5.537, 9.542, 21.956], [0.316, 8.58, 19.328], [9.034, 0.482, 23.486], [3.786, 0.157, 21.666], [5.542, 8.179, 23.436], [7.304, 2.734, 19.376], [1.619, 9.505, 14.14], [5.537, 4.292, 21.968], [2.998, 10.339, 15.379], [3.782, 2.339, 19.157], [9.071, 1.89, 18.82], [8.869, 5.505, 18.05], [5.528, 0.482, 23.484], [8.852, 6.076, 16.167], [0.269, 4.528, 17.923], [7.281, 1.629, 23.068], [5.678, 4.122, 19.867], [9.033, 9.542, 21.959], [1.188, 7.807, 14.985], [9.04, 5.735, 23.49], [3.791, 2.878, 21.479], [0.534, 9.595, 17.664], [3.789, 5.404, 21.676], [1.74, 0.671, 16.868], [7.067, 6.566, 18.618], [3.732, 0.903, 17.62], [0.28, 10.351, 15.342], [9.024, 2.926, 23.444], [7.279, 2.875, 21.483], [2.035, 9.546, 21.952], [8.986, 9.397, 19.875], [0.283, 5.403, 21.675], [3.593, 8.12, 19.374], [1.522, 2.362, 15.967], [5.592, 5.149, 18.097], [2.102, 3.987, 19.836], [3.947, 3.79, 17.799], [9.534, 7.416, 18.267], [5.085, 10.047, 16.792], [5.692, 1.622, 19.127], [0.281, 8.128, 21.475], [7.289, 6.882, 23.067], [2.286, 5.294, 18.256], [7.291, 8.127, 21.478], [3.915, 2.789, 15.001], [6.862, 9.483, 17.552], [4.362, 1.122, 12.774], [3.846, 7.177, 15.858], [7.205, 7.116, 15.438], [7.314, 4.028, 17.753], [0.494, 4.589, 15.036], [8.356, 0.925, 15.28], [7.464, 6.023, 13.763], [8.532, 3.495, 14.44], [5.709, 0.734, 15.334], [10.112, 8.354, 16.193], [9.251, 4.87, 12.319], [7.691, 7.5, 11.641], [5.232, 10.015, 13.707], [1.669, 1.7, 18.764], [1.696, 7.042, 19.034], [8.905, 9.953, 11.097]]}, "run_times": ["melt and quench of 2 cells with the learned potential PET-MAD, 64 runs (162 atoms): 1,989 to 7,762 s each on 4 vCPUs (AMD EPYC, Intel Xeon).", "r²SCAN relaxation, 128 runs (162 atoms): 109 to 644 s each on 16 vCPUs (AMD EPYC, Intel Xeon).", "HSE06 single point, 4 runs (162 atoms): 524 to 730 s each on 16 vCPUs (AMD EPYC)."]}